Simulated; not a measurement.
{"formula": "La2Ag3Zn4Al", "space_group": "P-4m2", "property": "optical response and colour of a metal", "method": {"name": "r²SCAN", "program": "dft", "known_error": "In our tests on 21 metals, its reflectance near 633 nm missed the measured one by 4 percentage points in the median, but by 19 to 28 in copper, TiN and AuAl₂, and in an earlier test by 38 in VN."}, "notes": ["The spectrum is that of independent particles, without local fields or spin–orbit coupling. The free electrons' damping isn't calculated, but taken as 0.1 eV. The transitions between bands are smeared by 0.1 eV, and their lifetimes, which would smooth peaks and dips, are left out.", "A reflectance is a flat surface's at normal incidence, and the colour is that of its mirror reflection in daylight. They and ε are means over polarisations. The film is free-standing and has that mean ε, and the sunlight is AM1.5G. The sphere is far smaller than the wavelength, and a value for a range is a mean over photon energy.", "r²SCAN puts the filled d bands of Ag too high, so any transitions from them begin too low, in a true metal by some tenths of an eV. r²SCAN misplaces the f levels of La, so the transitions from or to them are unreliable.", "The lowest plasmon is taken as the first energy at which ε₁ rises through zero with an ε₂ under 2, or under 5 if that zero is sharp. The strongest peak of energy loss can lie far higher. Over 8 eV ε₁ often grazes zero, so the plasmon can be many eV wide, and another zero could have counted. Its energy hasn't been tested against measurement."], "structure": {"cell": {"a": 4.336, "c": 11.051}, "sites": [["La", "2g", 0, 0.5, 0.2475], ["Ag", "1a", 0, 0, 0], ["Ag", "2g", 0, 0.5, 0.6338], ["Zn", "1c", 0.5, 0.5, 0.5], ["Zn", "1d", 0, 0, 0.5], ["Zn", "2g", 0, 0.5, 0.8684], ["Al", "1b", 0.5, 0.5, 0]], "relaxed_in": "r²SCAN", "starting_structure": "a calculated one from the Alexandria database"}, "values": {"unscreened_plasma_energy_of_free_electrons_eV": 4.28, "least_unscreened_plasma_energy_over_polarisations_eV": 3.08, "polarisation_of_plasmon_and_onset": "across c", "lowest_plasmon_eV": 11.51, "interband_onset_eV": null, "reflectance_percent": {"450 nm": 54, "550 nm": 59, "633 nm": 59, "650 nm": 60}, "permittivity_at_633_nm": {"ε1": -6.7, "ε2": 13}, "interband_ε2": {"0.5 eV": 119, "0.75 eV": 59, "1 eV": 33, "1.25 eV": 23, "1.5 eV": 15, "2 eV": 13, "3 eV": 6.9, "5 eV": 6.3}, "plasmonic_quality_−ε1/ε2_at_633_nm": 0.5, "colour_CIELAB": {"L*": 81, "a*": -2, "b*": 5, "C*": 5}, "sunlight_absorbed_by_an_opaque_piece_percent": 32, "daylight_through_a_10_nm_film_percent": 32, "width_of_hyperbolic_range_eV": 0.0, "absorption_of_a_small_sphere_in_water_um2_per_um3": {"400 to 700 nm": 26, "700 to 1350 nm": 4.9}, "mean_interband_ε2_from_800_to_2500_nm": 42}, "ground_state": {"method": "r²SCAN", "program": "dft", "energy_above_hull_meV_per_atom": 61, "magnetic_order": "none"}, "notes_on_the_results": {"notes": ["The free electrons' plasma energy is 4.28 eV (4.8 across c and 3.1 along c). The plasmon is given for light polarised across c, where the crystal conducts best. With the transitions between bands, the lowest plasmon lies at 11.51 eV, where that polarisation's ε₁ rises through zero and ε₂, with the free electrons' part, is 0.85.", "For light polarised across c, the ε₂ of the transitions between bands is already over 1 at 0.3 eV, the lowest energy that is looked at, so no onset is given. A clear window, in which it stays under 1 just above the plasmon, is looked for only where the plasmon lies under 5 eV.", "At 633 nm, depending on the polarisation, it reflects 62% across c and 54% along c, a contrast of 8 points.", "The absorption of a small sphere of it in water has no strong, clear peak between 0.5 and 5 eV, but rises to 79 μm² per μm³ by 5 eV. The sphere's plasmon needs ε₁ near −3.5 and a small ε₂.", "From 3.31 eV to 3.84 eV, ε₁ is negative for one polarisation and positive for another. But to count as hyperbolic it has to be larger in size than ε₂ in both, and no such range is 0.05 eV wide. Within that stretch it comes nearest at 3.64 eV, where ε is −0.71 + 7.1i across c and 0.44 + 8.5i along c."]}, "run_times": {"this_property": ["r²SCAN single point with independent-particle optics (10 atoms, 294 k-points, 147-point k-mesh for the optics, 153 bands, k·p interpolation between the k-points): 1.9 min on 4 vCPUs (AMD EPYC)."]}}